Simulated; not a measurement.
{"formula": "CrRh3As4", "space_group": "Pm", "property": "magnetic ground state among collinear orders", "method": {"name": "r²SCAN", "program": "dft", "known_error": "On metals of V to Ni other than oxides and halides in our tests, it told rightly whether a magnet has a net moment or is an antiferromagnet in 82 of 96, made strong magnets' net moments 14% too large on average, and gave moments to 13 of 22 that have no magnetic order. Its competing phases and elements may have used any of our builds. Put on one zero, their energies agreed within 0.13 meV per atom in nine of ten, but about one magnetic run in fifty ended in another state."}, "notes": ["The moments are spins alone, and a site's is that within a sphere whose radius is about 0.4 of its atom's shortest bond.", "A label such as Rh1 counts that element's sites, in the structure's order.", "r²SCAN puts the magnetic metals Cr, Fe and Co too low in energy beside many of their compounds, so one that has been made can seem unstable, most of all where that element is among its competing phases.", "Plain r²SCAN's moments in the antiferromagnetic metals that we tested were about right where the measured ones are large, but 1 to 2 μB too high where those are about 2 μB or less. Plain r²SCAN also gives moments, small or large, to many metals that have no magnetic order."], "caution": "Some of these results are doubtful; see the notes after them.", "structure": {"cell": {"a": 5.601, "b": 3.649, "c": 6.12, "beta": 90.61}, "sites": [["Cr", "1a", 0, 0, 0], ["Rh", "1a", 0.4943, 0, 0.0902], ["Rh", "1b", 0.493, 0.5, 0.4961], ["Rh", "1b", 0.9949, 0.5, 0.6008], ["As", "1a", 0.1903, 0, 0.3783], ["As", "1a", 0.7011, 0, 0.7073], ["As", "1b", 0.3054, 0.5, 0.8771], ["As", "1b", 0.7986, 0.5, 0.21]], "relaxed_in": "r²SCAN", "starting_structure": "a calculated one from the Open Quantum Materials Database"}, "values": {"magnetic_order": "antiferromagnetic", "kind_of_order_is_decided_in_this_method": true, "net_moment_μB_per_formula_unit": 0.0, "site_moments_μB": {"Cr": [2.52, -2.52], "Rh1": [0.03, -0.03], "Rh2": [0.06, -0.06], "Rh3": [0.09, -0.09], "As1": [0.05, -0.05], "As2": [0.06, -0.06], "As3": [0.04, -0.04], "As4": [0.07, -0.07]}, "list_of_orders": [{"order": "spins opposed in none of the Cr–Cr pairs at 3.65 Å, all at 5.59 Å and half at 6.13 Å", "energy_meV_per_magnetic_atom": -22}, {"order": "the ground state's order (spins opposed in none of the Cr–Cr pairs at 3.65 Å, all at 5.59 Å and none at 6.13 Å)", "energy_meV_per_magnetic_atom": -21}, {"order": "spins opposed in none of the Cr–Cr pairs at 3.65 Å, all at 5.59 Å and all at 6.13 Å", "energy_meV_per_magnetic_atom": -17.1}, {"order": "spins opposed in none of the Cr–Cr pairs at 3.65 Å, none at 5.59 Å and all at 6.13 Å", "energy_meV_per_magnetic_atom": -2.8}, {"order": "parallel spins", "energy_meV_per_magnetic_atom": 0}, {"order": "spins opposed in all of the Cr–Cr pairs at 3.65 Å, all at 5.59 Å and none at 6.13 Å", "energy_meV_per_magnetic_atom": 10.6}]}, "ground_state": {"method": "r²SCAN", "program": "dft", "energy_above_hull_meV_per_atom": 49}, "notes_on_the_results": {"notes": ["By their coarse meshes of k-points, the list's energies can be several meV off.", "Spins are parallel out to 3.65 Å, and opposed in all of the Cr–Cr pairs at 5.60 Å and in none at 6.12 Å. The spins form alternating (100) layers, 5.6 Å apart.", "This is the lowest state found from 11 collinear starts. The list's distances and energies, per Cr, are from rougher runs with fewer k-points, on the structure relaxed from parallel spins. With the two compared states relaxed and with the full k-points, this state lies 25 meV per Cr below parallel spins. The order that is lowest in the list ends 3.3 meV per Cr above this one. The list leaves out further states, from −0.8 up."]}}